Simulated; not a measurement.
{"material": "amorphous SiO₂/largely crystalline HfO₂ with an oxide layer of 75% Ca and 25% W", "family": "dipole layers between amorphous silica and largely crystalline hafnia", "design": {"dopant": "W", "codopant": "Ca", "share": 75}, "added_cations_1e14_per_cm2": {"Ca": 5.44, "W": 1.81}, "method": "Learned potentials made this structure. NEP89 quenched the two films, and PET-MAD relaxed them, and then, with every mass set to 25 u, melted the middle of the stack at 5000 K, held it at 3200 K for 4.5 ps, cooled it to 1400 K in 9 ps and then to 100 K, and relaxed it. r²SCAN at 500 eV (PAW, Γ point, dipole correction) then relaxed it for up to 12 steps, towards 0.12 eV/Å. Atoms tagged 0 stayed where the potentials put them, and those tagged 2 moved as one body. The undoped stacks' and crystalline oxides' values were calculated beforehand in the DFT code, with the same PAW files. A threshold shift is the vacuum step of a blank, which is the same stack with a layer of HfO₂, less this stack's.", "check_against_measurements": "This method missed its check: for six elements, differences between mean shifts were 0.32 V off, where 0.25 was allowed and predicting no change gives 0.44. That supports a large change's direction, and not its size. The other quantities are unchecked. No measured shift was compared for Ca. No measured shift was compared for W.", "limits": "There is no silicon channel, gate metal or fixed charge, and the layer was put at the interface by hand. The potentials have no explicit long-range electrostatics. PET-MAD's energies favour large dipoles more than r²SCAN's do, so it probably exaggerates differences between layers. The slab's free faces can set its gap. The melt's height is fixed by an assumed volume for each oxide, which the added thickness mostly repeats.", "note": "This is one small glass. Its step scatters from glass to glass by 0.6 to 1.2 V, depending on the layer, so only the mean of many is a prediction. A state's shares are as the DFT code divides it among the atoms, and another division would give other shares.", "zero_of_the_shifts": "The blank only adds HfO₂ to HfO₂, which should shift nothing, yet its vacuum step lies 0.26 ± 0.05 V from that of the stack with no layer, for an unknown cause. So the zero of these shifts is unsure by about that much, and those from the blank were mostly more negative than the measured ones.", "threshold_shift_of_all_cells_V": {"mean": -0.67, "standard_error": 0.084, "cells": 128, "mean_from_the_stack_with_no_layer": -0.406}, "r2SCAN": {"vacuum_step_hafnia_less_silica_eV": -0.61, "slab_gap_eV": 3.61, "highest_filled_state_shares": {"O": 0.93, "Si": 0.0, "Hf": 0.04, "Ca": 0.03, "W": 0.0}, "lowest_empty_state_shares": {"O": 0.37, "Si": 0.01, "Hf": 0.02, "Ca": 0.02, "W": 0.57}, "threshold_shift_V": -1.334, "largest_force_left_eV_per_angstrom": 0.105, "dopants": {"Ca": {"effective_coordination_number": 4.97, "oxygen_bond_angstrom": 2.371, "share_of_its_oxygens_on_Si": 0.48, "share_of_its_oxygens_on_Hf": 0.48}, "W": {"effective_coordination_number": 4.41, "oxygen_bond_angstrom": 1.839, "share_of_its_oxygens_on_Si": 0.3, "share_of_its_oxygens_on_Hf": 0.3}}, "Si_O_Si_bridges": 43, "oxygens_on_one_Si": 10, "O_O_bonds": 0}, "structure_from_the_learned_potentials": {"cell_angstrom": [10.5, 10.5, 29.0], "elements": "O O O O O Si Si O Si Si Si Si O O O O O O Si O O O Si O Si Si O Si Si O O O O O O Si O O O O Si O O O O Si Si Si O O O Si Si Si O O O O O O O Si O O O Si O O Si Si O O Hf Hf O Hf Hf O Hf O O O O O Hf O O O O Hf O O Hf Hf Hf Hf Hf O Hf O O Hf Hf O O O O O O O O Hf O O Hf O Hf O O O O O Hf O O Hf O O O O O Hf O O O O Hf O Hf O O O Hf O O Ca O Ca Ca O W O O Ca Ca O O O Ca O O W O O", "tags": "11100010101011010011110001001100010111001110101101010011110111000111000021212112221112111112212111112221211122222222222121111112212221112112122211111111111111111111", "positions_angstrom": [[7.856, 0.206, 11.898], [10.29, 8.116, 8.348], [9.497, 8.787, 12.625], [3.056, 2.138, 5.222], [9.836, 2.84, 7.515], [6.588, 8.017, 8.472], [9.215, 7.186, 12.221], [6.633, 6.939, 7.268], [2.929, 8.251, 9.319], [5.746, 5.693, 6.78], [5.628, 3.409, 11.283], [9.728, 3.36, 5.961], [9.545, 9.602, 10.231], [4.291, 9.273, 14.812], [7.892, 8.933, 8.317], [2.742, 9.67, 12.751], [4.562, 0.267, 6.39], [6.863, 2.815, 7.455], [6.27, 6.489, 11.318], [1.702, 2.743, 12.059], [6.516, 2.379, 12.178], [6.373, 7.278, 9.89], [1.737, 2.535, 6.056], [1.404, 1.349, 7.132], [3.181, 6.99, 6.635], [0.278, 6.953, 9.403], [0.522, 5.616, 8.464], [4.098, 9.515, 7.256], [9.354, 10.147, 11.714], [5.127, 0.166, 11.685], [2.936, 9.624, 8.408], [5.341, 8.984, 8.145], [10.031, 4.957, 6.086], [0.055, 0.704, 11.922], [1.696, 6.51, 6.234], [1.222, 1.513, 11.09], [3.767, 8.728, 10.632], [3.574, 6.467, 14.821], [3.284, 7.019, 8.27], [5.412, 4.876, 8.141], [3.599, 10.152, 11.474], [0.555, 1.813, 9.629], [6.311, 4.864, 11.126], [1.871, 3.975, 6.824], [4.178, 3.449, 11.981], [6.883, 3.196, 5.86], [3.481, 4.979, 15.482], [3.053, 2.88, 13.018], [3.531, 8.483, 6.133], [3.068, 3.945, 14.245], [0.426, 2.668, 5.1], [5.804, 9.768, 15.108], [5.512, 3.273, 8.255], [0.095, 1.511, 8.088], [9.871, 6.732, 10.763], [7.626, 6.928, 12.124], [1.628, 7.603, 10.067], [9.694, 6.488, 13.592], [6.562, 4.777, 5.731], [2.606, 0.702, 10.738], [6.85, 8.522, 15.043], [9.346, 9.405, 8.67], [9.449, 0.382, 7.99], [4.343, 6.039, 6.055], [8.344, 2.953, 5.252], [6.432, 0.78, 12.437], [5.507, 2.794, 9.783], [5.079, 6.828, 12.321], [0.892, 5.282, 6.926], [4.426, 1.811, 6.013], [4.299, 2.592, 7.436], [5.72, 2.302, 5.165], [7.391, 1.751, 23.47], [0.38, 2.704, 19.793], [2.138, 0.607, 23.889], [0.384, 7.977, 19.692], [3.89, 1.757, 23.47], [5.594, 9.382, 20.214], [9.212, 0.175, 18.338], [2.135, 5.861, 23.897], [0.388, 3.01, 21.891], [9.138, 8.3, 23.839], [0.516, 1.404, 18.097], [8.905, 6.877, 19.41], [3.925, 2.64, 19.859], [5.643, 0.607, 23.893], [3.812, 3.991, 18.41], [5.003, 4.88, 16.163], [0.439, 4.018, 18.236], [7.414, 2.906, 19.72], [5.856, 0.185, 16.441], [0.386, 5.536, 22.083], [3.886, 7.011, 23.467], [2.178, 0.179, 18.546], [9.139, 9.668, 22.36], [5.387, 5.206, 18.294], [7.407, 8.151, 19.813], [5.624, 4.174, 20.188], [9.304, 5.276, 18.168], [0.43, 9.34, 18.213], [9.136, 5.859, 23.9], [0.388, 1.754, 23.47], [5.64, 9.672, 22.364], [5.745, 1.638, 20.039], [5.638, 5.863, 23.896], [2.147, 9.383, 20.186], [9.167, 4.182, 20.129], [2.118, 1.584, 20.065], [7.391, 0.286, 22.072], [5.638, 3.049, 23.844], [9.139, 3.045, 23.852], [2.137, 9.674, 22.361], [2.135, 8.302, 23.833], [0.387, 8.262, 21.88], [7.389, 7.008, 23.469], [0.387, 0.289, 22.074], [9.138, 4.418, 22.378], [7.398, 3.008, 21.891], [5.634, 8.303, 23.839], [3.861, 9.249, 18.21], [3.889, 8.263, 21.881], [7.315, 4.514, 18.248], [2.119, 5.324, 18.581], [2.17, 6.87, 20.023], [1.468, 8.834, 14.754], [5.694, 0.218, 18.5], [0.517, 6.547, 18.174], [7.393, 8.258, 21.883], [3.887, 5.535, 22.084], [2.073, 4.131, 20.27], [3.892, 0.289, 22.077], [5.638, 4.423, 22.375], [2.14, 3.048, 23.844], [9.033, 0.186, 16.358], [9.132, 1.634, 19.87], [7.342, 1.595, 18.117], [0.386, 7.01, 23.466], [5.812, 6.9, 19.425], [3.91, 7.959, 19.723], [9.137, 0.602, 23.89], [9.209, 9.343, 20.223], [7.39, 5.535, 22.083], [2.135, 4.421, 22.373], [3.89, 3.011, 21.888], [7.439, 9.441, 18.329], [5.981, 6.484, 14.45], [6.378, 0.459, 14.024], [3.051, 8.092, 16.376], [0.782, 2.838, 16.153], [0.014, 4.055, 14.275], [2.232, 0.002, 14.592], [3.743, 6.578, 18.063], [3.925, 1.27, 18.342], [3.026, 7.477, 12.93], [9.237, 8.668, 15.336], [9.09, 6.36, 16.25], [9.078, 3.792, 16.376], [7.584, 4.699, 14.212], [7.528, 1.774, 15.913], [0.834, 1.032, 14.516], [2.229, 4.811, 16.49], [9.174, 4.999, 14.923], [2.508, 0.2, 16.364], [3.348, 1.442, 13.712]]}, "structure_after_r2SCAN": {"cell_angstrom": [10.5, 10.5, 29.0], "elements": "O O O O O Si Si O Si Si Si Si O O O O O O Si O O O Si O Si Si O Si Si O O O O O O Si O O O O Si O O O O Si Si Si O O O Si Si Si O O O O O O O Si O O O Si O O Si Si O O Hf Hf O Hf Hf O Hf O O O O O Hf O O O O Hf O O Hf Hf Hf Hf Hf O Hf O O Hf Hf O O O O O O O O Hf O O Hf O Hf O O O O O Hf O O Hf O O O O O Hf O O O O Hf O Hf O O O Hf O O Ca O Ca Ca O W O O Ca Ca O O O Ca O O W O O", "tags": "11100010101011010011110001001100010111001110101101010011110111000111000021212112221112111112212111112221211122222222222121111112212221112112122211111111111111111111", "positions_angstrom": [[8.016, 0.218, 11.747], [10.294, 8.091, 8.245], [9.578, 8.76, 12.559], [3.056, 2.138, 5.222], [9.836, 2.84, 7.515], [6.588, 8.017, 8.472], [9.26, 7.17, 12.168], [6.633, 6.939, 7.268], [2.931, 8.246, 9.302], [5.746, 5.693, 6.78], [5.751, 3.39, 11.25], [9.728, 3.36, 5.961], [9.689, 9.541, 10.16], [4.444, 9.173, 14.666], [7.892, 8.933, 8.317], [2.892, 9.589, 12.632], [4.562, 0.267, 6.39], [6.863, 2.815, 7.455], [6.346, 6.439, 11.274], [1.878, 2.669, 11.983], [6.628, 2.324, 12.1], [6.418, 7.257, 9.869], [1.737, 2.535, 6.056], [1.404, 1.349, 7.132], [3.181, 6.99, 6.635], [0.272, 6.974, 9.356], [0.522, 5.616, 8.464], [4.098, 9.515, 7.256], [9.497, 10.108, 11.633], [5.297, 0.079, 11.52], [2.936, 9.624, 8.408], [5.341, 8.984, 8.145], [10.031, 4.957, 6.086], [0.234, 0.612, 11.867], [1.696, 6.51, 6.234], [1.368, 1.452, 11.026], [3.86, 8.656, 10.556], [3.692, 6.354, 14.685], [3.284, 7.019, 8.27], [5.412, 4.876, 8.141], [3.75, 10.098, 11.376], [0.623, 1.79, 9.608], [6.472, 4.822, 11.052], [1.871, 3.975, 6.824], [4.325, 3.486, 11.979], [6.883, 3.196, 5.86], [3.631, 4.881, 15.371], [3.221, 2.782, 12.951], [3.531, 8.483, 6.133], [3.17, 3.764, 14.235], [0.426, 2.668, 5.1], [5.96, 9.666, 14.966], [5.512, 3.273, 8.255], [0.095, 1.511, 8.088], [9.852, 6.731, 10.686], [7.667, 6.938, 12.103], [1.608, 7.644, 10.031], [9.794, 6.467, 13.503], [6.562, 4.777, 5.731], [2.75, 0.651, 10.643], [6.992, 8.415, 14.931], [9.366, 9.382, 8.617], [9.449, 0.382, 7.99], [4.343, 6.039, 6.055], [8.344, 2.953, 5.252], [6.574, 0.716, 12.305], [5.531, 2.771, 9.766], [5.126, 6.723, 12.244], [0.892, 5.282, 6.926], [4.426, 1.811, 6.013], [4.299, 2.592, 7.436], [5.72, 2.302, 5.165], [7.589, 1.6, 23.29], [0.575, 2.563, 19.62], [2.336, 0.456, 23.709], [0.576, 7.854, 19.512], [4.088, 1.607, 23.289], [5.797, 9.244, 20.036], [9.395, 0.056, 18.166], [2.333, 5.71, 23.717], [0.586, 2.86, 21.71], [9.336, 8.15, 23.658], [0.706, 1.268, 17.926], [9.087, 6.744, 19.236], [4.112, 2.509, 19.681], [5.841, 0.456, 23.712], [4.0, 3.864, 18.235], [5.166, 4.784, 15.998], [0.626, 3.884, 18.066], [7.603, 2.764, 19.546], [6.02, 0.099, 16.281], [0.584, 5.385, 21.902], [4.084, 6.86, 23.287], [2.368, 0.053, 18.389], [9.337, 9.518, 22.18], [5.582, 5.074, 18.138], [7.604, 8.019, 19.634], [5.812, 4.037, 20.007], [9.489, 5.137, 18.019], [0.631, 9.188, 18.002], [9.334, 5.708, 23.72], [0.585, 1.603, 23.29], [5.838, 9.521, 22.184], [5.94, 1.504, 19.858], [5.836, 5.712, 23.716], [2.334, 9.243, 20.003], [9.357, 4.046, 19.948], [2.307, 1.444, 19.897], [7.589, 0.135, 21.892], [5.836, 2.898, 23.664], [9.337, 2.895, 23.672], [2.335, 9.524, 22.18], [2.333, 8.151, 23.653], [0.585, 8.111, 21.7], [7.587, 6.857, 23.289], [0.585, 0.138, 21.894], [9.336, 4.267, 22.197], [7.596, 2.858, 21.711], [5.832, 8.152, 23.659], [4.068, 9.116, 18.046], [4.087, 8.112, 21.7], [7.498, 4.363, 18.064], [2.307, 5.203, 18.442], [2.366, 6.744, 19.859], [1.645, 8.741, 14.597], [5.883, 0.078, 18.34], [0.697, 6.411, 18.026], [7.591, 8.107, 21.702], [4.085, 5.384, 21.904], [2.269, 3.981, 20.096], [4.09, 0.138, 21.896], [5.836, 4.272, 22.194], [2.338, 2.898, 23.664], [9.208, 0.082, 16.187], [9.326, 1.498, 19.706], [7.556, 1.444, 17.956], [0.584, 6.859, 23.286], [6.02, 6.768, 19.247], [4.116, 7.824, 19.553], [9.335, 0.451, 23.71], [9.407, 9.214, 20.026], [7.588, 5.384, 21.903], [2.333, 4.271, 22.193], [4.088, 2.86, 21.707], [7.63, 9.291, 18.129], [6.09, 6.403, 14.342], [6.537, 0.336, 13.873], [3.165, 7.969, 16.261], [0.973, 2.787, 15.978], [0.166, 4.02, 14.079], [2.455, -0.109, 14.466], [3.939, 6.452, 17.911], [4.116, 1.137, 18.178], [3.072, 7.387, 12.845], [9.38, 8.542, 15.25], [9.239, 6.236, 16.112], [9.254, 3.673, 16.192], [7.716, 4.628, 14.04], [7.701, 1.671, 15.765], [1.102, 0.987, 14.401], [2.377, 4.759, 16.37], [9.305, 4.903, 14.763], [2.727, 0.046, 16.235], [3.596, 1.321, 13.543]]}, "run_times": ["melt and quench of 2 cells with the learned potential PET-MAD, 64 runs (164 atoms): 2,000 to 4,723 s each on 4 vCPUs (AMD EPYC, Intel Xeon).", "r²SCAN relaxation, 128 runs (164 atoms): 108 to 701 s each on 16 vCPUs (AMD EPYC, Intel Xeon).", "HSE06 single point, 4 runs (164 atoms): 412 to 460 s each on 16 vCPUs (AMD EPYC)."]}